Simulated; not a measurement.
{"formula": "Ag6CrSiO8", "space_group": "I4_1/amd", "property": "Seebeck coefficient against doping and temperature", "of": {"carriers": "electrons"}, "method": {"name": "Boltzmann equation at a constant relaxation time, on r²SCAN's bands with spin–orbit coupling", "program": "The DFT code and BoltzTraP2 26.3.1", "known_error": "In our tests on six undoped semimetals at 300 K, it had the wrong sign in four, and missed the measured coefficients by 9 to 177 μV/K. In later tests with the DFT code on ScAs and WSi₂, whose bands overlap by over 1 eV, it had the right signs, and missed their small coefficients by up to 7 μV/K. In our tests on 18 doped crystals with gaps under 1 eV in r²SCAN, it missed 76 measured coefficients by 24 μV/K in the median, and nine in ten by under 100."}, "notes": ["BoltzTraP2 interpolated the bands from 62 k-points that symmetry leaves distinct, and misses further points near the edges by about 2 meV.", "The undoped values hang on the gap, and the coefficient above all on the assumption that electrons and holes have the same relaxation time.", "Each mass is that of one parabolic band with as many electrons and the same conductivity or Seebeck coefficient. Those are of the electrons alone, and count the undoped crystal's own among them.", "The values without an axis are for grains of all orientations side by side.", "While one sign of carrier conducts, the coefficient depends on how the relaxation time changes with energy, and not on its length. The second set of values has scattering in proportion to the density of states, which in doped crystals missed measurements by more, nearly always falling short, and sometimes had the wrong sign.", "Doping only moves the Fermi level in the static crystal's bands, which is crude at 10²¹ per cm³. Phonon drag and polarons are left out, and whether the crystal can be so doped or so heated isn't calculated."], "caution": "Some of these results are doubtful; see the notes after them.", "structure": {"origin_choice": 2, "cell": {"a": 6.952, "c": 18.215}, "sites": [["Ag", "8e", 0, 0.25, 0.1386], ["Ag", "16f", 0.2927, 0, 0], ["Cr", "4a", 0, 0.75, 0.125], ["Si", "4b", 0, 0.25, 0.375], ["O", "16h", 0, 0.0544, 0.9261], ["O", "16h", 0, 0.0562, 0.3234]], "relaxed_in": "r²SCAN", "starting_structure": "a calculated one from the Materials Project"}, "values": {"net_doping_per_cm3": [1e+18, 1e+19, 1e+20, 1e+21], "seebeck_coefficient_microvolt_per_K": {"300 K": [-29, -36, -66, -21], "600 K": [-44, -48, -72, -38], "900 K": [-65, -66, -81, -52]}, "seebeck_coefficient_with_scattering_by_density_of_states_microvolt_per_K": {"300 K": [-106, -106, -74, -9], "600 K": [-97, -96, -81, -14], "900 K": [-96, -95, -87, -19]}, "seebeck_coefficient_by_axis_microvolt_per_K": {"a": {"300 K": [-32, -39, -69, -19], "600 K": [-51, -54, -76, -37], "900 K": [-73, -74, -85, -52]}, "c": {"300 K": [-25, -31, -63, -23], "600 K": [-33, -37, -65, -40], "900 K": [-52, -55, -73, -53]}}, "conductivity_over_relaxation_time_1e18_per_ohm_m_s": {"300 K": [3.4, 3.5, 5.1, 36], "600 K": [6.0, 6.1, 7.2, 35], "900 K": [8.8, 8.8, 9.8, 33]}, "conductivity_over_relaxation_time_by_axis_1e18_per_ohm_m_s": {"a": {"300 K": [3.1, 3.2, 4.7, 32], "600 K": [5.5, 5.5, 6.6, 31], "900 K": [8.0, 8.0, 9.0, 30]}, "c": {"300 K": [4.1, 4.2, 6.0, 44], "600 K": [7.1, 7.1, 8.3, 42], "900 K": [10, 10, 11, 40]}}, "undoped_seebeck_coefficient_microvolt_per_K": {"300 K": -28, "600 K": -44, "900 K": -65}, "undoped_seebeck_coefficient_with_scattering_by_density_of_states_microvolt_per_K": {"300 K": -106, "600 K": -97, "900 K": -96}, "undoped_seebeck_coefficient_by_axis_microvolt_per_K": {"a": {"300 K": -31, "600 K": -51, "900 K": -73}, "c": {"300 K": -24, "600 K": -33, "900 K": -52}}, "undoped_conductivity_over_relaxation_time_1e18_per_ohm_m_s": {"300 K": 3.4, "600 K": 6.0, "900 K": 8.7}, "undoped_conductivity_over_relaxation_time_by_axis_1e18_per_ohm_m_s": {"a": {"300 K": 3.1, "600 K": 5.5, "900 K": 8.0}, "c": {"300 K": 4.1, "600 K": 7.0, "900 K": 10}}, "undoped_carriers_of_each_sign_per_cm3": {"300 K": 4.9e+19, "600 K": 1e+20, "900 K": 1.7e+20}, "fermi_level_above_the_conduction_band_bottom_eV": {"300 K": [0.01, 0.02, 0.06, 0.44], "600 K": [0.03, 0.04, 0.07, 0.43], "900 K": [0.06, 0.06, 0.09, 0.42]}, "conductivity_mass_in_electron_masses": {"300 K": [0.63, 0.64, 0.64, 0.79], "600 K": [0.67, 0.67, 0.68, 0.81], "900 K": [0.71, 0.71, 0.72, 0.84]}, "seebeck_mass_in_electron_masses": {"300 K": [0.9, 0.89, 0.73, 0.68], "600 K": [0.7, 0.7, 0.67, 0.64], "900 K": [0.67, 0.67, 0.67, 0.59]}, "highest_power_factor_over_relaxation_time_1e10_W_per_m_K2_s": {"300 K": 2.4, "600 K": 7.5, "900 K": 13}, "doping_at_that_power_factor_per_cm3": {"300 K": 1e+20, "600 K": 5e+20, "900 K": 5e+20}, "seebeck_coefficient_at_that_power_factor_microvolt_per_K": {"300 K": -63, "600 K": -63, "900 K": -81}, "gap_of_these_bands_eV": 0.0}, "ground_state": {"method": "r²SCAN", "program": "dft", "energy_above_hull_meV_per_atom": 0, "magnetic_order": "none"}, "notes_on_the_results": {"notes": ["The undoped crystal's own electrons and holes change the coefficient by 10 μV/K or more up to 10²⁰ per cm³ at 300 K, up to 10²⁰ at 600 K and up to 10²⁰ at 900 K, and the second set's often at heavier doping and lower temperature too. Those values hang on the gap, and on giving electrons and holes the same relaxation time. r²SCAN can close a real gap. HSE06 gives these bands a gap of 0.68 eV.", "The bands have next to no gap or overlap, against a gap or overlap of under 0.05 eV without spin–orbit coupling. A narrow gap or an overlap can change much with the method, and these results with it.", "Within 0.3 eV of their bottom, the conduction bands have minima at a point near k = (0.05, 0.05, 0.23) (one valley). Here k is in the reciprocal axes of the conventional cell. Valleys with a barrier of under 15 meV between them count as one.", "If the real crystal has a gap, even HSE06 may leave it too narrow or closed, since the structure was relaxed without one, which can move the bonds that set it.", "The highest power factor is sought among the dopings of 10¹⁷ to 10²¹ per cm³ that give the coefficient the carriers' own sign, and leave the Fermi level within 0.5 eV of the gap. At 300, 600 and 900 K its coefficient is under 100 μV/K in size, so the carriers' own conduction of heat would leave a poor thermoelectric.", "The remaining notes are on the crystal's structure and ground state.", "The ground state's bands, in r²SCAN, touch or overlap only slightly, and that functional can close a real gap."]}, "run_times": {"this_property": ["r²SCAN+SOC single point with band energies, 3 runs (32 atoms, 147 k-points): from 86 s (bands at 18 k-points) to 2.4 min (bands at 43 k-points) on 16 vCPUs (Intel Xeon), summing to 5.6 min.", "BoltzTraP2, band interpolation and Boltzmann transport (32 atoms, 9 bands, 62 irreducible k-points): 2 s on 4 vCPUs (AMD EPYC).", "BoltzTraP2, band interpolation and search for valleys (32 atoms, 9 bands, 62 irreducible k-points): 2 s on 4 vCPUs (AMD EPYC).", "Together these used 89 vCPU-minutes."]}}